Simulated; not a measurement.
{"formula": "Na3CrV2S6", "space_group": "C2/m", "property": "magnetic ground state among collinear orders", "method": {"name": "r²SCAN", "program": "dft", "known_error": "On insulators without a U in our tests, it told rightly whether a magnet has a net moment or is an antiferromagnet in 124 of 135, missed measured ordered moments by 0.4 μB on average, and gave an order to 9 of 22 that really have none. Its competing phases and elements may have used any of our builds. Put on one zero, their energies agreed within 0.13 meV per atom in nine of ten, but about one magnetic run in fifty ended in another state."}, "notes": ["The moments are spins alone, and a site's is that within a sphere whose radius is about 0.4 of its atom's shortest bond.", "A label such as S1 counts that element's sites, in the structure's order."], "caution": "Some of these results are doubtful; see the notes after them.", "values": {"magnetic_order": "ferromagnetic", "kind_of_order_is_decided_in_this_method": false, "net_moment_μB_per_formula_unit": 7.0, "magnetisation_T": 0.38, "site_moments_μB": {"Cr": 2.83, "V": 1.77, "S1": -0.06, "S2": -0.05}, "list_of_orders": [{"order": "parallel spins", "energy_meV_per_magnetic_atom": 0}, {"order": "spins opposed in none of the V–V pairs at 3.47 Å, none of the Cr–V pairs at 3.57 Å, none at 3.61 Å and all at 6.81 Å", "energy_meV_per_magnetic_atom": 0.3}, {"order": "Cr opposed to V (spins opposed in none of the V–V pairs at 3.47 Å, all of the Cr–V pairs at 3.57 Å, all at 3.61 Å and all at 6.81 Å)", "energy_meV_per_magnetic_atom": 6.3}, {"order": "spins opposed in all of the V–V pairs at 3.47 Å, half of the Cr–V pairs at 3.57 Å, none at 3.61 Å and half at 6.81 Å", "energy_meV_per_magnetic_atom": 15.0}]}, "structure": {"cell": {"a": 6.23, "b": 10.692, "c": 6.827, "beta": 107.69}, "sites": [["Na", "2a", 0, 0, 0], ["Na", "4g", 0, 0.3308, 0], ["Cr", "2d", 0, 0.5, 0.5], ["V", "4h", 0, 0.1623, 0.5], ["S", "4i", 0.2404, 0, 0.7068], ["S", "8j", 0.2312, 0.3343, 0.7033]], "relaxed_in": "r²SCAN", "starting_structure": "a calculated one from the Alexandria database"}, "ground_state": {"method": "r²SCAN", "program": "dft", "energy_above_hull_meV_per_atom": 4}, "notes_on_the_results": {"notes": ["By their coarse meshes of k-points, the list's energies can be several meV off.", "The magnetic order is undecided, since the lowest states are too close to rank with confidence. One of them has opposed spins and no net moment, and the values are for another.", "This is the lowest state found from 15 collinear starts. The list's distances and energies, per Cr or V atom, are from rougher runs with fewer k-points, on the structure relaxed from parallel spins. With the full k-points, and relaxed only where that promised a gain, the best other state lies 0.3 meV per Cr or V atom higher. The gap depends on the order: in r²SCAN and on the same k-points, another state, with opposed spins and no net moment, has a gap that is 0.11 eV wider. The list leaves out further states, from +6.3 up.", "Calculated moments can open a gap as narrow as this crystal's in one that is really a metal, as r²SCAN's do in TaSe₂, though a real gap may also be wider."]}}